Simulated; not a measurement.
{"formula": "ZnIn2Te4", "space_group": "P-42m", "property": "band gap under pressure", "method": {"name": "r²SCAN+rVV10, from cells of slightly less and more volume with the shape and atoms relaxed, at 0 K", "program": "dft", "known_error": "In our tests of r²SCAN on nine mostly stiff crystals without moments, the gap's dE/d ln V was on average 1.0 eV from the measured one and its dE/dP 7 meV per GPa, though a soft crystal's error per GPa can be many times that."}, "notes": ["The slopes leave out spin–orbit coupling, which can change them.", "The remaining notes are on the crystal's structure and ground state.", "Without spin–orbit coupling, a narrow gap in r²SCAN+rVV10 of a compound of Sb, Te, Hg or Tl can be too wide as well as too narrow.", "With spin–orbit coupling a gap in r²SCAN+rVV10 is usually too narrow, so it needn't be nearer the real one than the gap without."], "caution": "Some of these results are doubtful; see the notes after them.", "values": {"gap_slope_with_pressure_meV_per_GPa": null, "gap_slope_with_log_volume_eV": null, "least_direct_gap_slope_with_log_volume_eV": null, "hydrostatic_bulk_modulus_GPa": 34.6}, "structure": {"cell": {"a": 6.19, "c": 6.115}, "sites": [["Zn", "1a", 0, 0, 0], ["In", "2f", 0.5, 0, 0.5], ["Te", "4n", 0.2647, 0.2647, 0.2139]], "relaxed_in": "r²SCAN+rVV10", "starting_structure": "a calculated one from the Alexandria database"}, "ground_state": {"method": "r²SCAN+rVV10", "program": "dft", "energy_above_hull_meV_per_atom": 0, "band_gap_eV": 1.18, "band_gap_with_spin_orbit_eV": 0.91, "magnetic_order": "none"}, "notes_on_the_results": {"notes": ["With 2% less and more volume (steps of 0.02 in ln V), and the shape and atoms relaxed, the pressure changes by +0.72 and −0.66 GPa, which is a bulk modulus of 34.6 GPa. Each 1% of volume changes a by 0.34% and c by 0.32%.", "The r²SCAN+rVV10 gap changes by −47 meV when squeezed and by −52 meV when stretched. Those make no single slope. The squeezed side alone gives a dE/d ln V of 2.37 eV and the stretched side −2.62, and neither counts as a result.", "The least direct gap changes by −47 meV when squeezed and by −52 meV when stretched. Those make no single slope. The squeezed side alone gives a dE/d ln V of 2.37 eV and the stretched side −2.62, and neither counts as a result."]}, "run_times": {"this_property": ["r²SCAN+rVV10 relaxation in a fixed cell, 7 runs (7 atoms, 180 k-points): from 8 s (1 step) to 16 s (4 steps) on 16 vCPUs (AMD EPYC), summing to 78 s.", "r²SCAN+rVV10 single point with band energies, 3 runs (7 atoms, 36 k-points, bands at 52 k-points): 14 to 15 s each on 4 vCPUs (AMD EPYC), summing to 43 s.", "Together these used 24 vCPU-minutes."]}}